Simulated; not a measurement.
{"formula": "Nb9VO25", "space_group": "I-4", "property": "large polarons", "method": {"name": "r²SCAN, by Fröhlich's model and Feynman's solution of it, from the band masses, the Born charges and the vibrations at Γ", "program": "dft", "known_error": "In our tests on six simple semiconductors and halides, the electrons' coupling lay within 20% of the value that follows from measurements in five (listed by Devreese, arXiv:cond-mat/0004497) and was half of it in CuCl (whose measured phonon we took from memory), and holes, edges of d or f bands and compounds of Pb, Bi or Po weren't tested."}, "notes": ["Masses are in electron masses, at the polar phonons' energy from each band edge, and α is the Fröhlich coupling. The model leaves out short-range forces, which can trap a carrier whatever its α.", "Here k is in the reciprocal vectors of the cell that is given.", "The remaining notes are on the crystal's structure and ground state.", "In our tests on thirteen oxides of pentavalent V, the gap in r²SCAN was from 13% narrower than the measured one to 30% wider, and more often wider."], "caution": "Some of these results are doubtful; see the notes after them.", "values": {"electron_frohlich_coupling": null, "electron_polaron_binding_meV": null, "electron_polaron_mass_m_e": null, "hole_frohlich_coupling": null, "hole_polaron_binding_meV": null, "hole_polaron_mass_m_e": null, "mean_longitudinal_polar_phonon_meV": null}, "structure": {"cell": {"a": 15.79, "c": 3.818}, "sites": [["Nb", "2a", 0, 0, 0], ["Nb", "8g", 0.106, 0.2183, 0.0002], ["Nb", "8g", 0.1161, 0.6752, 0.992], ["V", "2c", 0, 0.5, 0.25], ["O", "2b", 0, 0, 0.5], ["O", "8g", 0.012, 0.7204, 0.9924], ["O", "8g", 0.0515, 0.116, 0.0013], ["O", "8g", 0.055, 0.4271, 0.4894], ["O", "8g", 0.112, 0.2513, 0.4979], ["O", "8g", 0.1473, 0.6584, 0.5012], ["O", "8g", 0.1764, 0.783, 0.0076]], "relaxed_in": "r²SCAN", "starting_structure": "a calculated one from the Materials Project"}, "ground_state": {"method": "r²SCAN", "program": "dft", "energy_above_hull_meV_per_atom": 0, "magnetic_order": "none"}, "notes_on_the_results": {"notes": ["A vibration at Γ is imaginary, at 137i cm⁻¹, so the crystal would distort. That vibration's kinetic energy is 80% Nb and 20% O.", "ε∞ is 5.30. What follows is for the undistorted crystal, and leaves out any vibration that stays imaginary with the long wave's own field. By the others, 1/ε∞ − 1/ε₀, as a mean over directions, is 0.175. The longitudinal polar modes that screen most lie between 41 and 122 meV. Of all this, only ε∞ counts as a value.", "Electrons, at Γ: the conductivity mass is 1.5, and α uses ⟨√m⟩² = 2.7. Summed over the polar modes, α is 3.87, and with a mean phonon of 80 meV the length √(ħ/2mω) is 4.2 Å. The polaron is bound by 329 meV, and its mass is 11. With the band's anisotropy, the coupling is taken to add to the polaron's mass as α = 6.10 would in a round band. By direction and band, the masses run from about 0.59 to 13 or more, so one mass stands for them only roughly. The polaron's mass is unsure, since at so strong a coupling it rises steeply with any error in α, and the carrier may trap itself. None of these numbers for the electrons counts as a value, since the crystal would distort.", "Holes, at the zone-boundary point k = (0.5, 0.5, 0.5): the conductivity mass is 1.4, and α uses ⟨√m⟩² = 4.9. Summed over the polar modes, α is 5.24, and with a mean phonon of 81 meV the length √(ħ/2mω) is 3.1 Å. The polaron is bound by 457 meV, and its mass is 3.9. With the band's anisotropy, the coupling is taken to add to the polaron's mass as α = 4.24 would in a round band. By direction and band, the masses run from about 3.0 to 13 or more, so one mass stands for them only roughly. So heavy a carrier, with so short a length, may really be a small polaron, which this model doesn't describe. None of these numbers for the holes counts as a value, since the crystal would distort, and since their band is so far from a parabola that the fitted conductivity mass may be far too light."]}, "run_times": {"this_property": ["r²SCAN DFPT Γ-point phonons, permittivity and Born charges with their ground state (35 atoms, 40 k-points, further k-points of its own for the field's response): 2.5 min on 16 vCPUs (AMD EPYC).", "r²SCAN single point with band energies, 2 runs (35 atoms, 24 k-points): 29 s (bands at 49 k-points) and 49 s (bands at 98 k-points) on 16 vCPUs (AMD EPYC).", "Together these used 62 vCPU-minutes."]}}